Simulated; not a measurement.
{"formula": "Ti4O5", "space_group": "I4/m", "property": "relaxed structure and formation energy", "method": {"name": "r²SCAN", "program": "dft", "known_error": "On oxides and halides in our tests, it missed measured formation enthalpies by 0.07 eV per atom and volumes by 1% on average."}, "notes": ["A learned potential took the relaxation's first steps, and DFT finished it. No distortion of lower symmetry was looked for, except any that an order of spins or orbitals brings, so the crystal may be unstable against one.", "The hull is built from a list of measured and predicted phases of these elements, in the same method. Most of those were relaxed by a learned potential and then loosely by DFT, which in a few left the potential's cell as it was.", "In our tests the cohesive energies of 22 transition metals missed by 0.4 eV per atom on average, and a compound carries its elements' errors in proportion.", "The states at the Fermi level are averaged over about 0.1 eV.", "A label such as O1 counts that element's sites, in the structure's order.", "The formation energy is relative to ω-Ti (lower in r²SCAN than its usual form) and O₂ molecules.", "Our list of phases has no other structure of this formula, so none was compared."], "caution": "Some of these results are doubtful; see the notes after them.", "structure": {"cell": {"a": 6.597, "c": 4.142}, "sites": [["Ti", "8h", 0.1083, 0.2835, 0], ["O", "2a", 0, 0, 0], ["O", "8h", 0.1898, 0.5917, 0]], "relaxed_in": "r²SCAN", "before_relaxation": {"source": "a calculated one from the Materials Project", "space_group": "I4/m", "cell": {"a": 6.612, "c": 4.151}, "sites": [["Ti", "8h", 0.1087, 0.2835, 0], ["O", "2a", 0, 0, 0], ["O", "8h", 0.1893, 0.5911, 0]]}}, "values": {"formation_energy_eV_per_atom": -2.948, "energy_above_hull_meV_per_atom": 56, "cohesive_energy_eV_per_atom": 6.61, "band_gap_eV": 0.0, "states_at_fermi_level_per_eV_per_atom": 0.39, "unenhanced_sommerfeld_coefficient_mJ_per_K2_per_mol_of_atoms": 0.92, "density_g_per_cm3": 5.0, "volume_Å3_per_atom": 10.01, "magnetic_order": "none", "dimensions_of_bonding": 3, "is_polar": false, "nearest_neighbours_Å": {"Ti–O": 2.0}, "neighbours": {"Ti": "6 O at 2.00 to 2.13 Å [TiO₆ octahedron, angles 82 to 94°]", "O1": "4 Ti at 2.00 Å", "O2": "5 Ti at 2.07 to 2.13 Å"}, "shortest_distances_of_other_pairs_Å": {"Ti–Ti": 2.83}, "lowest_mixture_of_other_formulas": [{"formula": "Ti2O3", "space_group": "R-3c", "share_of_atoms": 0.556, "formation_energy_eV_per_atom": -3.164, "structure_is_from": "the Materials Project"}, {"formula": "TiO", "space_group": "P-62m", "share_of_atoms": 0.444, "formation_energy_eV_per_atom": -2.804, "structure_is_from": "the Materials Project"}], "energy_above_that_mixture_meV_per_atom": 56}, "notes_on_the_results": {"notes": ["In r²SCAN+U the crystal comes out antiferromagnetic instead.", "The relaxed crystal is itself among the listed phases, one from the Materials Project, and the Materials Project or the COD lists a sample in its space group.", "No lower state came from starting with parallel or opposed spins."]}, "run_times": {"relaxation_and_ground_state": ["r²SCAN single point, 10 runs: from 2 s (9 atoms, 256 k-points, light settings) to 52 s (18 atoms, 128 k-points, spin-polarised, light settings) on 4 vCPUs (AMD EPYC), summing to 3.5 min.", "r²SCAN single point, 2 runs (18 atoms, 128 k-points, spin-polarised, light settings): 22 to 48 s each on 16 vCPUs.", "r²SCAN relaxation (9 atoms, 384 k-points, 7 steps): 10 s on 16 vCPUs (AMD EPYC).", "r²SCAN single point with band energies (9 atoms, 500 k-points, bands at 366 k-points): 4 s on 16 vCPUs (AMD EPYC).", "Together these used 36 vCPU-minutes."]}}